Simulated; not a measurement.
{"material": "amorphous SiO₂/largely crystalline HfO₂ with an oxide layer of 75% Ac and 25% Eu", "family": "dipole layers between amorphous silica and largely crystalline hafnia", "design": {"dopant": "Eu", "codopant": "Ac", "share": 75}, "added_cations_1e14_per_cm2": {"Ac": 5.44, "Eu": 1.81}, "method": "Learned potentials made this structure. NEP89 quenched the two films, and PET-MAD relaxed them, and then, with every mass set to 25 u, melted the middle of the stack at 5000 K, held it at 3200 K for 4.5 ps, cooled it to 1400 K in 9 ps and then to 100 K, and relaxed it. r²SCAN in VASP at 420 eV (PAW, Γ point, dipole correction) then relaxed it for up to 12 steps, towards 0.12 eV/Å. Atoms tagged 0 stayed where the potentials put them, and those tagged 2 moved as one body. A threshold shift is the vacuum step of a blank, which is the same stack with a layer of HfO₂, less this stack's. The learned potential is poor for open 4f shells, so it melted Y in place of Eu, and only the DFT relaxation tells the two apart. There Eu is trivalent, with its 4f electrons held in the core, so their levels are left out of the gap. Our DFT code has no PAW file of Eu, Gd or Yb with 4f in the core, so VASP calculated these cells. The undoped ones are our DFT code's.", "check_against_measurements": "This method missed its check: for six elements, differences between mean shifts were 0.32 V off, where 0.25 was allowed and predicting no change gives 0.44. That supports a large change's direction, and not its size. The other quantities are unchecked. No measured shift was compared for Ac. No measured shift was compared for Eu.", "limits": "There is no silicon channel, gate metal or fixed charge, and the layer was put at the interface by hand. The potentials have no explicit long-range electrostatics. PET-MAD's energies favour large dipoles more than r²SCAN's do, so it probably exaggerates differences between layers. The slab's free faces can set its gap. The melt's height is fixed by an assumed volume for each oxide, which the added thickness mostly repeats.", "note": "This is one small glass. Its step scatters from glass to glass by 0.6 to 1.2 V, depending on the layer, so only the mean of many is a prediction. A state's shares are of its weight inside VASP's PAW spheres, and another division would give other shares.", "zero_of_the_shifts": "The blank only adds HfO₂ to HfO₂, which should shift nothing, yet its vacuum step lies 0.26 ± 0.05 V from that of the stack with no layer, for an unknown cause. So the zero of these shifts is unsure by about that much, and those from the blank were mostly more negative than the measured ones.", "threshold_shift_of_all_cells_V": {"mean": -0.591, "standard_error": 0.068, "cells": 127, "mean_from_the_stack_with_no_layer": -0.326}, "r2SCAN": {"vacuum_step_hafnia_less_silica_eV": -1.481, "slab_gap_eV": 3.523, "highest_filled_state_shares": {"O": 0.9, "Si": 0.0, "Hf": 0.01, "Ac": 0.08, "Eu": 0.01}, "lowest_empty_state_shares": {"O": 0.14, "Si": 0.0, "Hf": 0.85, "Ac": 0.01, "Eu": 0.0}, "threshold_shift_V": -0.141, "largest_force_left_eV_per_angstrom": 0.547, "dopants": {"Ac": {"effective_coordination_number": 5.12, "oxygen_bond_angstrom": 2.524, "share_of_its_oxygens_on_Si": 0.38, "share_of_its_oxygens_on_Hf": 0.66}, "Eu": {"effective_coordination_number": 5.32, "oxygen_bond_angstrom": 2.32, "share_of_its_oxygens_on_Si": 0.3, "share_of_its_oxygens_on_Hf": 0.8}}, "Si_O_Si_bridges": 42, "oxygens_on_one_Si": 12, "O_O_bonds": 0}, "structure_from_the_learned_potentials": {"cell_angstrom": [10.5, 10.5, 30.0], "elements": "O Si O Si O O O Si Si Si Si O O O O O O O Si O O O O O O O O Si Si O O O Si Si Si Si O O O O O Si O Si Si O O Si O O O Si Si Si O O Si O O O O O O O O O O Si Si O O Si O O O O Hf O Hf O Hf O O O O O O O Hf O O O O Hf O Hf Hf Hf Hf Hf O O O O O O O O Hf Hf O O O O O O O O Hf Hf O O Hf O Hf O O Hf O Hf O Hf O O Hf O Hf O Hf Hf O Hf O O O Ac O O Ac O Ac Ac Eu O Ac O O Eu O Ac O O O O", "tags": "11100011011101111000110011011101001011001111000111100000000100000100000112211211111112122112122122112222121111211122211212222222211211212212112211111111111111111111", "positions_angstrom": [[3.777, 7.29, 17.584], [2.023, 3.341, 11.155], [6.286, 2.912, 9.724], [8.991, 2.382, 6.545], [5.299, 9.043, 7.444], [9.316, 6.219, 5.459], [3.347, 3.64, 11.95], [8.37, 1.916, 11.915], [4.609, 7.704, 8.027], [6.407, 3.508, 13.28], [5.886, 4.408, 10.328], [1.581, 9.924, 9.937], [9.418, 9.768, 7.807], [9.289, 0.949, 12.81], [6.998, 5.482, 9.86], [3.854, 9.793, 11.529], [4.429, 4.978, 9.8], [3.86, 3.095, 8.332], [1.38, 1.75, 6.904], [6.755, 5.609, 5.452], [6.929, 2.063, 12.662], [4.573, 7.837, 9.672], [10.026, 8.776, 5.458], [5.055, 3.831, 6.193], [6.25, 9.504, 13.272], [8.183, 1.215, 10.437], [8.08, 2.36, 7.899], [3.915, 8.25, 11.138], [9.764, 4.737, 11.473], [2.343, 7.669, 11.055], [10.437, 7.407, 7.657], [0.688, 3.981, 11.884], [5.292, 5.45, 6.125], [2.692, 6.386, 6.476], [2.493, 0.69, 9.574], [8.342, 5.941, 9.085], [4.634, 7.477, 12.449], [9.606, 5.373, 9.966], [0.071, 2.704, 6.817], [8.96, 0.892, 5.841], [1.868, 4.12, 9.752], [3.493, 7.964, 16.103], [7.528, 4.26, 14.19], [1.126, 8.75, 10.937], [9.948, 10.167, 6.308], [8.339, 5.241, 7.644], [8.464, 3.611, 5.626], [7.281, 1.73, 9.162], [8.782, 3.454, 11.618], [0.511, 8.982, 12.399], [5.958, 4.394, 11.957], [4.161, 2.634, 6.81], [5.199, 0.071, 7.959], [8.218, 5.172, 6.025], [0.951, 0.298, 6.306], [2.693, 2.35, 6.139], [10.4, 7.28, 6.026], [2.547, 5.174, 7.569], [3.906, 0.121, 8.937], [10.194, 8.394, 10.16], [8.208, 7.57, 8.926], [5.4, 6.366, 7.492], [3.919, 6.022, 5.442], [6.625, 0.3, 8.667], [1.715, 1.569, 8.467], [2.29, 1.696, 10.895], [4.995, 1.237, 6.833], [9.597, 8.398, 8.656], [3.162, 4.442, 8.897], [3.12, 7.67, 7.37], [1.366, 6.71, 5.624], [5.625, 8.076, 13.672], [0.047, 9.981, 16.17], [1.814, 9.741, 24.554], [1.815, 6.243, 24.558], [10.389, 2.789, 20.789], [4.171, 4.342, 20.465], [1.813, 2.741, 24.554], [6.756, 9.956, 19.089], [5.393, 6.139, 20.817], [9.452, 0.838, 20.472], [6.904, 7.076, 13.829], [7.785, 1.401, 19.6], [5.19, 4.6, 18.653], [5.25, 9.777, 20.722], [4.22, 4.493, 22.545], [9.356, 5.953, 12.467], [9.469, 4.499, 22.543], [2.965, 7.992, 24.13], [2.746, 10.216, 19.403], [8.31, 9.522, 20.312], [9.473, 7.991, 22.545], [6.668, 7.94, 18.537], [2.962, 0.992, 24.127], [6.74, 0.994, 22.741], [10.219, 4.863, 16.807], [0.379, 9.741, 23.025], [5.63, 6.243, 23.029], [6.693, 6.11, 19.296], [9.747, 8.064, 20.352], [9.466, 0.998, 22.542], [1.494, 4.493, 22.74], [9.506, 9.745, 24.493], [9.504, 2.746, 24.494], [0.106, 4.556, 18.872], [9.507, 6.243, 24.5], [8.764, 6.263, 16.55], [0.263, 6.326, 20.921], [4.182, 0.999, 20.223], [3.526, 5.268, 17.554], [6.744, 4.494, 22.739], [2.917, 5.651, 19.636], [1.921, 0.213, 14.069], [1.745, 1.597, 17.161], [4.216, 0.993, 22.544], [7.066, 6.243, 24.557], [4.256, 9.744, 24.502], [7.845, 4.377, 19.189], [9.45, 4.728, 20.434], [8.211, 0.994, 24.126], [0.13, 1.016, 18.895], [4.256, 6.24, 24.498], [8.216, 7.992, 24.129], [1.499, 7.992, 22.738], [2.962, 4.491, 24.128], [7.063, 2.745, 24.555], [6.746, 7.992, 22.74], [5.626, 2.744, 23.028], [7.065, 9.742, 24.555], [1.358, 10.232, 17.749], [4.497, 5.07, 15.959], [5.627, 9.742, 23.029], [8.305, 6.54, 20.374], [10.338, 4.899, 14.85], [0.377, 2.743, 23.025], [7.627, 10.309, 17.338], [8.214, 4.494, 24.128], [1.491, 0.992, 22.738], [1.175, 2.789, 18.706], [0.379, 6.244, 23.029], [5.28, 2.686, 20.907], [8.608, 5.963, 14.366], [4.221, 7.998, 22.547], [4.253, 2.742, 24.497], [5.342, 0.955, 18.644], [3.288, 4.907, 13.969], [2.71, 9.334, 16.478], [10.463, 8.477, 18.477], [7.13, 2.567, 17.694], [2.382, 7.101, 15.264], [8.519, 9.015, 12.477], [3.822, 1.151, 13.129], [1.102, 8.838, 14.541], [2.884, 2.767, 19.78], [0.391, 1.914, 14.844], [5.112, 3.089, 14.112], [4.764, 8.172, 15.09], [8.892, 8.625, 16.758], [9.352, 8.081, 14.542], [3.279, 7.978, 20.235], [1.785, 4.322, 17.132], [9.433, 3.088, 16.866], [2.285, 2.877, 14.267], [0.294, 9.703, 20.968]]}, "structure_after_r2SCAN": {"cell_angstrom": [10.5, 10.5, 30.0], "elements": "O Si O Si O O O Si Si Si Si O O O O O O O Si O O O O O O O O Si Si O O O Si Si Si Si O O O O O Si O Si Si O O Si O O O Si Si Si O O Si O O O O O O O O O O Si Si O O Si O O O O Hf O Hf O Hf O O O O O O O Hf O O O O Hf O Hf Hf Hf Hf Hf O O O O O O O O Hf Hf O O O O O O O O Hf Hf O O Hf O Hf O O Hf O Hf O Hf O O Hf O Hf O Hf Hf O Hf O O O Ac O O Ac O Ac Ac Eu O Ac O O Eu O Ac O O O O", "tags": "11100011011101111000110011011101001011001111000111100000000100000100000112211211111112122112122122112222121111211122211212222222211211212212112211111111111111111111", "positions_angstrom": [[4.167, 7.401, 17.61], [2.038, 3.299, 11.147], [6.28, 2.914, 9.721], [8.991, 2.382, 6.545], [5.299, 9.043, 7.444], [9.316, 6.219, 5.459], [3.434, 3.563, 11.832], [8.434, 1.942, 11.854], [4.609, 7.704, 8.027], [6.452, 3.508, 13.229], [5.879, 4.417, 10.318], [1.554, 9.877, 9.85], [9.418, 9.768, 7.807], [9.338, 0.964, 12.747], [7.008, 5.48, 9.862], [3.747, 9.764, 11.438], [4.439, 5.004, 9.765], [3.86, 3.095, 8.332], [1.38, 1.75, 6.904], [6.755, 5.609, 5.452], [6.992, 2.092, 12.586], [4.593, 7.817, 9.662], [10.026, 8.776, 5.458], [5.055, 3.831, 6.193], [6.202, 9.524, 13.152], [8.212, 1.213, 10.396], [8.08, 2.36, 7.899], [3.87, 8.218, 11.091], [9.812, 4.771, 11.428], [2.316, 7.603, 10.965], [10.437, 7.407, 7.657], [0.739, 4.033, 11.872], [5.292, 5.45, 6.125], [2.692, 6.386, 6.476], [2.475, 0.66, 9.575], [8.342, 5.941, 9.085], [4.556, 7.472, 12.426], [9.643, 5.386, 9.91], [0.071, 2.704, 6.817], [8.96, 0.892, 5.841], [1.874, 4.08, 9.738], [3.624, 8.032, 16.2], [7.562, 4.284, 14.122], [1.132, 8.729, 10.901], [9.948, 10.167, 6.308], [8.339, 5.241, 7.644], [8.464, 3.611, 5.626], [7.278, 1.735, 9.156], [8.851, 3.467, 11.539], [0.546, 8.96, 12.368], [5.957, 4.428, 11.947], [4.161, 2.634, 6.81], [5.199, 0.071, 7.959], [8.218, 5.172, 6.025], [0.951, 0.298, 6.306], [2.693, 2.35, 6.139], [10.4, 7.28, 6.026], [2.547, 5.174, 7.569], [3.906, 0.121, 8.937], [10.185, 8.384, 10.152], [8.208, 7.57, 8.926], [5.4, 6.366, 7.492], [3.919, 6.022, 5.442], [6.625, 0.3, 8.667], [1.715, 1.569, 8.467], [2.206, 1.645, 10.894], [4.995, 1.237, 6.833], [9.597, 8.398, 8.656], [3.162, 4.442, 8.897], [3.12, 7.67, 7.37], [1.366, 6.71, 5.624], [5.583, 8.113, 13.599], [-0.005, 10.01, 16.034], [1.631, 9.878, 24.293], [1.632, 6.38, 24.297], [10.195, 2.923, 20.569], [4.046, 4.46, 20.187], [1.63, 2.878, 24.294], [6.64, 10.183, 18.827], [5.242, 6.292, 20.566], [9.271, 0.988, 20.223], [6.819, 7.084, 13.798], [7.639, 1.543, 19.291], [5.074, 4.741, 18.47], [5.14, 9.941, 20.485], [4.036, 4.63, 22.284], [9.337, 5.99, 12.375], [9.286, 4.636, 22.283], [2.782, 8.129, 23.869], [2.603, 10.331, 19.261], [8.121, 9.718, 20.131], [9.29, 8.128, 22.284], [6.905, 8.122, 18.248], [2.779, 1.128, 23.866], [6.557, 1.131, 22.48], [10.15, 4.931, 16.667], [0.196, 9.878, 22.764], [5.447, 6.38, 22.768], [6.549, 6.29, 18.999], [9.477, 8.199, 20.138], [9.283, 1.135, 22.281], [1.311, 4.63, 22.479], [9.323, 9.882, 24.232], [9.321, 2.882, 24.234], [0.024, 4.696, 18.701], [9.324, 6.38, 24.239], [8.618, 6.257, 16.4], [0.062, 6.479, 20.687], [4.032, 1.128, 19.985], [3.366, 5.445, 17.286], [6.561, 4.631, 22.478], [2.764, 5.727, 19.34], [1.96, 0.104, 14.083], [1.698, 1.621, 17.028], [4.033, 1.13, 22.284], [6.884, 6.38, 24.297], [4.074, 9.881, 24.241], [7.718, 4.59, 18.87], [9.282, 4.874, 20.176], [8.028, 1.13, 23.865], [0.011, 1.117, 18.708], [4.074, 6.377, 24.237], [8.033, 8.129, 23.868], [1.316, 8.129, 22.478], [2.779, 4.628, 23.868], [6.88, 2.882, 24.295], [6.564, 8.128, 22.48], [5.443, 2.881, 22.767], [6.882, 9.878, 24.294], [1.216, 10.306, 17.653], [4.575, 4.824, 15.96], [5.444, 9.879, 22.768], [8.092, 6.639, 20.205], [10.361, 5.107, 14.732], [0.194, 2.88, 22.764], [7.435, 10.533, 17.053], [8.031, 4.63, 23.867], [1.308, 1.129, 22.477], [1.05, 2.888, 18.473], [0.196, 6.381, 22.768], [5.133, 2.814, 20.684], [8.578, 6.03, 14.28], [4.038, 8.135, 22.286], [4.07, 2.879, 24.236], [5.168, 1.106, 18.396], [3.412, 4.838, 13.88], [2.637, 9.26, 16.545], [10.297, 8.579, 18.314], [6.864, 2.786, 17.36], [2.59, 6.847, 15.67], [8.521, 9.058, 12.342], [3.854, 1.107, 13.107], [1.128, 8.722, 14.546], [2.735, 2.864, 19.592], [0.419, 1.892, 14.77], [5.191, 3.036, 14.083], [4.692, 8.295, 15.0], [8.662, 8.699, 16.61], [9.299, 8.088, 14.418], [3.091, 8.059, 20.037], [1.694, 4.339, 16.952], [9.466, 3.132, 16.721], [2.336, 2.829, 14.091], [0.08, 9.828, 20.736]]}, "run_times": ["melt and quench of 2 cells with the learned potential PET-MAD, 64 runs (164 atoms): 3,180 to 7,196 s each on 4 vCPUs (AMD EPYC).", "r²SCAN relaxation in VASP, 128 runs (164 atoms): 1,221 to 12,076 s each on 16 vCPUs (AMD EPYC, Intel Xeon).", "HSE06 single point in VASP, 4 runs (164 atoms): 1,514 to 2,201 s each on 16 vCPUs (AMD EPYC)."]}